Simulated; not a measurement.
{"formula": "K2Co3S4", "space_group": "Fmmm", "property": "magnetic ordering temperature, exchange couplings and magnons", "method": {"name": "r²SCAN fit to collinear orders' energies, with a classical Monte Carlo", "program": "The DFT code and UppASD 6.0.2", "known_error": "On insulators in our tests, it came within a quarter of the measured ordering temperature for 8 of 17, and was mostly too high."}, "notes": ["These values belong to the calculated collinear order, which may well not be the real one, and another order would have others.", "The couplings are from the energies of collinear orders, with the relaxed crystal held. 16 runs were made, in cells of up to 18 atoms. The k-meshes have 24 to 63 points.", "The model leaves out anisotropy, which can hold a collinear order against a small gain.", "The Curie–Weiss temperature is much rougher than an ordering temperature, and can have the wrong sign where couplings compete.", "A coupling's neighbours are the number of such pairs that an atom of its first site has, on average.", "With the same couplings, quantum spins S would have mean-field and Curie–Weiss temperatures (S + 1)/S times as large as these classical ones.", "An element's sites are numbered as they come in the structure.", "The remaining notes are on the crystal's structure and ground state.", "r²SCAN can choose the wrong magnetic order, or give one to a crystal that really has none."], "caution": "Some of these results are doubtful; see the notes after them.", "values": {"curie_temperature_K": null, "mean_field_temperature_K": 525, "curie_weiss_temperature_K": 522, "model_keeps_the_order": false, "magnon_bandwidth_meV": null, "mean_spins_with_what_they_induce_μB": {"Co1": 1.0, "Co2": 1.0}, "chief_couplings": [{"pair": "Co1–Co2", "distance_Å": 2.81, "neighbours": 4, "J_meV": 32.1}, {"pair": "Co1–Co2", "distance_Å": 4.9, "neighbours": 4, "J_meV": 1.2}, {"pair": "Co2–Co2", "distance_Å": 2.84, "neighbours": 2, "J_meV": 32.1}, {"pair": "Co2–Co2", "distance_Å": 4.85, "neighbours": 2, "J_meV": 1.1}, {"pair": "Co2–Co2", "distance_Å": 5.62, "neighbours": 2, "J_meV": 0.48}, {"pair": "Co2–Co2", "distance_Å": 6.7, "neighbours": 2, "J_meV": -0.32}, {"pair": "Co1–Co1", "distance_Å": 5.62, "neighbours": 4, "J_meV": 1.2}]}, "structure": {"cell": {"a": 5.678, "b": 9.705, "c": 13.4}, "sites": [["K", "8i", 0, 0, 0.3411], ["Co", "4a", 0, 0, 0], ["Co", "8e", 0.25, 0.25, 0], ["S", "16m", 0, 0.1668, 0.11]], "relaxed_in": "r²SCAN", "starting_structure": "a calculated one from the Alexandria database"}, "ground_state": {"method": "r²SCAN", "program": "dft", "energy_above_hull_meV_per_atom": 28, "magnetic_order": "ferromagnetic", "kind_of_order_is_decided_in_this_method": false}, "notes_on_the_results": {"notes": ["They are fitted to E = −Σ J e·e over pairs of unit vectors, so a positive J favours parallel spins. There are 8 couplings, out to 6.7 Å, which take in those of longer bonds. Of the couplings, 1 is too small to tell from none, and taken as none. The fit has no separate term for 2 bonds within that reach, the shortest at 5.68 Å, so their couplings are either missing or taken in by others. The fit misses the energies by 0.16 meV per spin, where those energies span 90 meV per spin.", "All of one atom's couplings add up to: Co1 +138, Co2 +133 meV.", "Cooled in UppASD, the model ends in another collinear order, 0.41 meV per spin below this order. That gain is 0.6% of the cooled state's energy. In that state the Co2–Co2 pairs at 6.70 Å that are parallel in this order have a mean cosine of −1.00.", "In a classical Monte Carlo (UppASD) the cooled state orders at 246 K, against 525 K in mean field. Since that state isn't the collinear order that was calculated, only the mean-field figure, which is nearly the same for both, is given as a value. In one direction its order has next to no stiffness, since its layers or chains are hardly coupled or since couplings cancel, and a lone layer or chain of such spins never quite orders. So the Monte Carlo's figure is only an estimate: the temperature at which the order spreads across the finite sample that was simulated, or across one of its layers. Whether and where the real crystal orders would depend on its anisotropy and on quantum fluctuations, which are left out.", "The remaining notes are on the crystal's structure and ground state.", "The crystal lies 28 meV per atom above another structure of this formula, one built by analogy with a form of K₂Mn₃S₄, in space group P2/c.", "The magnetic order is undecided, since the lowest states are too close to rank with confidence.", "The gap depends on the order: in r²SCAN and on the same k-points, another state, with opposed spins and no net moment, has a gap that is 0.14 eV wider.", "Without a U, the gap in r²SCAN of a compound with moments on an open d shell can be several times too narrow."]}, "run_times": {"this_property": ["r²SCAN single point, 13 runs (spin-polarised): from 7 s (9 atoms, 63 k-points) to 62 s (18 atoms, 32 k-points) on 4 vCPUs, summing to 4.7 min.", "r²SCAN single point, 3 runs (18 atoms, 24 k-points, spin-polarised): 13 to 14 s each on 16 vCPUs (Intel Xeon), summing to 41 s.", "UppASD, classical Heisenberg Monte Carlo temperature scan with the model's ground state (3 spins and 18 couplings per cell, supercells of some thousands of spins): 98 s on 16 vCPUs (AMD EPYC).", "Together these used 56 vCPU-minutes."]}}